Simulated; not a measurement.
{"formula": "LaRh2Ge2", "space_group": "I4/mmm", "property": "barrier to an atom's migration", "of": {"atom": "Ge", "mechanism": "interstitial", "path": "the easiest"}, "method": {"name": "r²SCAN in a supercell, on paths from nudged elastic bands in the learned potential PET-MAD", "program": "Our DFT code, with UPET 0.3.1 and ASE 3.30 for the paths", "known_error": ""}, "notes": ["The barrier is the least energy, above the lowest form of one isolated interstitial, at which the hops that were found join into an endless path. The energy to make the interstitial, its binding to other defects, and zero-point motion are left out.", "The supercell has 45 atoms and repeats every 10.4 Å, with the crystal's lattice held. The interstitial is neutral, since the crystal is a metal.", "The potential's own figures, the hops' lengths and the size corrections come from structures that the learned potential PET-MAD relaxed and DFT didn't. The potential was trained on r²SCAN.", "Each energy has its own size correction, for the strain between the defect and its periodic copies, which the potential finds in a cell of 270 atoms.", "DFT starts each form from the potential's structure, and can relax it into another, so two forms with one energy in DFT may have become the same.", "The search follows a limited number of forms and hops, and can miss a lower path.", "Fixed settings of the search for hops, unless a run says otherwise: BFGS relaxes the defect's forms to 0.015 eV/Å or for 150 steps, whichever comes first. Each hop is first relaxed halfway along, in up to 5 of the roomiest ways past the atoms in between. Only hops that may bear on a barrier, and a few more, get a band, by one of those ways. Another way gets one only if its middle lies below that band's top, so a lower way can be missed. A band starts with 5 to 9 images between its ends, and has springs of 1 eV/Å² and the improved tangent. FIRE moves it to 0.3 eV/Å or for 25 steps, and then, with its top image climbing and looser limits for the others, to 0.04 eV/Å or for 80 steps. A band that passes a resting place is split there. A top image that hasn't settled is then moved on its own, by BFGS. A hop is given up if its ends relax to other places, if over 0.12 eV/Å is left on its top image, or if an atom jumps over 2.2 Å between images. In a larger cell BFGS relaxes each form and saddle to 0.01 eV/Å or for 110 steps, with a saddle kept from moving along its unstable mode, or along its band if none is found. It counts as lost there if its fastest atom's distance to one of its 4 nearest neighbours changes by over 0.3 Å. Any band still running 120 minutes into the search is stopped, and so is any relaxation at 180 minutes.", "Fixed settings of the denser bands in PET-MAD: up to 12 hops that still have no saddle, and may decide the easiest path or the barrier that was asked for, get such bands from two starts, and keep the lower. Those have 7 to 35 images between their ends, whatever number the run has set, and springs of 5 eV/Å². FIRE moves them whole for up to 250 steps, and only then do their top images climb, by BFGS. They are given up 220 minutes into the search, and in this potential the search's other two limits on time are 180 minutes longer than usual.", "Fixed settings of DFT's correction of a hop: it takes up to 10 quasi-Newton steps, which start from the potential's force constants and move no atom over 0.2 Å. They end once the next is predicted to change the energy by under 0.02 eV, or 0.06 after the last that is allowed, and that change is added. A saddle whose first forces reach 0.15 eV/Å (rms) is also tested by a step off it, if any step is left."], "caution": "The crystal's structure or ground state is in some doubt; see the notes after the results.", "structure": {"cell": {"a": 4.19, "c": 10.648}, "sites": [["La", "2a", 0, 0, 0], ["Rh", "4d", 0, 0.5, 0.25], ["Ge", "4e", 0, 0, 0.3714]], "relaxed_in": "r²SCAN", "starting_structure": "a calculated one from the Materials Project"}, "values": {"barrier_eV": 0.4, "path_crosses_the_crystal": "in the ab plane", "hops_calculated_in_DFT": [{"between": "form A and form A", "length_Å": 1.41, "direction": "along a", "saddle_above_the_lowest_form_eV": 0.4}], "energy_above_the_lowest_form_eV": {"form A": 0.0, "form B": 0.02}, "neighbours_of_the_moving_atom": {"at_the_limiting_saddle": "3 Rh at 2.34 to 2.65 Å and 2 Ge at 2.40 to 2.62 Å", "nearest_other_atom_there": "Ge at 2.96 Å"}, "size_correction_in_the_barrier_eV": -0.06, "by_the_learned_potential_alone": {"barrier_eV": 0.47, "energies_along_the_limiting_hop_without_size_correction_eV": [0.0, 0.2, 0.51, 0.29, 0.17, 0.29, 0.52, 0.21, 0.03, 0.03, 0.03, 0.03, 0.03, 0.03, 0.03, 0.03, 0.03, 0.03], "limiting_hop_bows_by_Å": 0.2}}, "ground_state": {"method": "r²SCAN", "program": "our DFT code", "energy_above_hull_meV_per_atom": 0, "magnetic_order": "none"}, "repeats": [{"of": "a search for hops corrected by DFT", "report": ["The barrier for interstitial Ge isn't settled in VASP, since a calculation of the supercell couldn't be completed."]}], "notes_on_the_results": {"notes": ["As the potential relaxes it, without DFT, the interstitial can rest in several forms. Form A is at (0.00, 0.33, 0.29), with 3 Rh at 2.31 to 2.49 Å and 1 Ge at 2.33 Å (1 atom of Rh has moved 1.5 Å). Form B, which is 0.08 eV higher, is a pair of Ge atoms 2.26 Å apart, in place of one on a site of Ge. Form C, which is 0.22 eV higher, is at (0.00, 0.50, 0.00), with 2 Rh at 2.54 Å, 4 Ge at 2.60 Å and 2 La at 2.66 Å. Form D, which is 0.69 eV higher, is at (0.49, 0.49, 0.33), with 4 Rh at 2.35 to 2.43 Å, 2 Ge at 2.48 to 2.79 Å and 1 La at 2.59 Å.", "The path passes a resting place that DFT didn't calculate, and that the potential, on a structure that it alone relaxed, puts within 0.17 eV of the lowest form. If DFT had it lower than that form, the barrier would be higher by the difference. The path also needs 1 other kind of hop, with a lower saddle, which this calculation left to the potential.", "In the potential, and before any correction for the cell's size, the limiting hop has a resting place on the way, 0.35 eV below the saddle.", "On the potential's interstitial and saddle, r²SCAN found forces of 0.13 eV/Å (rms). Relaxing them in r²SCAN moved atoms by up to 0.10 Å. That took 2 steps for the interstitial and 1 step for the saddle.", "Of 34 candidate hops, the potential has a finished band for 21. The search dropped 7 of the 34 beforehand, for lying over about 5 eV halfway or for sliding to another resting place. With no correction for the cell's size, it has the limiting hop's top at 0.52 eV. The lowest hops that this calculation left to the potential are one from form A to form B, in which 2 atoms move together, by 1.09 and 0.99 Å, with its top at 0.21 eV; one from form A to form B, in which 3 atoms move together, by 2.08, 1.64 and 1.28 Å, at 0.68 eV; one from form A to form A, of 1.31 Å along ⟨221⟩, at 0.69 eV by a path that bows 2.1 Å. Those with no finished band include one from form B to form D, in which 2 atoms move, by 1.30 and 0.99 Å, whose roughly relaxed middle lies at 0.59 eV (though its saddle is probably over 0.68).", "Joining hops into one network in all three directions takes 0.79 eV without a size correction, by a calculation that rests partly on structures which only the potential relaxed.", "In the supercell the potential has 0.52 eV for the saddle that limits its own easiest path, and on the same structures, with no atom moved, a second potential, PET-OMat, has 0.40 eV.", "The remaining notes are on the crystal's structure and ground state.", "Learned potentials relaxed some other structures of this formula and put them higher, and DFT didn't calculate them, so one may still be lower."]}, "run_times": {"this_property": ["The learned potential PET-MAD, relaxations and nudged elastic bands for an interstitial's hops, then single points of the smaller cell in PET-OMat (46 atoms, at least 21 paths, minima and saddles relaxed again with 271 atoms): 79 min on 16 vCPUs (AMD EPYC).", "The learned potential PET-MAD, finite-difference Hessian to precondition DFT's steps, 3 runs (46 atoms): 34 to 36 s each on 4 vCPUs (AMD EPYC), summing to 1.7 min.", "Our DFT code, r²SCAN single point, 7 runs (46 atoms, 4×4×4 k-mesh): 51 to 73 s each on 16 vCPUs (AMD EPYC), summing to 7.0 min.", "Together these used 23 vCPU-hours."]}}